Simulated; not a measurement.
{"formula": "Zr3Al2", "space_group": "P4/mbm", "property": "optical response and colour of a metal", "method": {"name": "r²SCAN", "program": "dft", "known_error": "In our tests on 21 metals, its reflectance near 633 nm missed the measured one by 4 percentage points in the median, but by 19 to 28 in copper, TiN and AuAl₂, and in an earlier test by 38 in VN."}, "notes": ["The spectrum is that of independent particles, without local fields or spin–orbit coupling. The free electrons' damping isn't calculated, but taken as 0.1 eV. The transitions between bands are smeared by 0.1 eV, and their lifetimes, which would smooth peaks and dips, are left out.", "A reflectance is a flat surface's at normal incidence, and the colour is that of its mirror reflection in daylight. They and ε are means over polarisations. The film is free-standing and has that mean ε, and the sunlight is AM1.5G. The sphere is far smaller than the wavelength, and a value for a range is a mean over photon energy.", "The lowest plasmon is taken as the first energy at which ε₁ rises through zero with an ε₂ under 2, or under 5 if that zero is sharp. The strongest peak of energy loss can lie far higher. Over 8 eV ε₁ often grazes zero, so the plasmon can be many eV wide, and another zero could have counted. Its energy hasn't been tested against measurement."], "structure": {"cell": {"a": 7.675, "c": 3.485}, "sites": [["Zr", "2a", 0, 0, 0], ["Zr", "4h", 0.1772, 0.6772, 0.5], ["Al", "4g", 0.3798, 0.8798, 0]], "relaxed_in": "r²SCAN", "starting_structure": "a calculated one from the Alexandria database"}, "values": {"unscreened_plasma_energy_of_free_electrons_eV": 4.26, "least_unscreened_plasma_energy_over_polarisations_eV": 2.89, "polarisation_of_plasmon_and_onset": "along c", "lowest_plasmon_eV": 16.02, "interband_onset_eV": null, "reflectance_percent": {"450 nm": 43, "550 nm": 42, "633 nm": 44, "650 nm": 45}, "permittivity_at_633_nm": {"ε1": 2.7, "ε2": 12}, "interband_ε2": {"0.5 eV": 52, "0.75 eV": 29, "1 eV": 21, "1.25 eV": 15, "1.5 eV": 12, "2 eV": 12, "3 eV": 13, "5 eV": 8.6}, "colour_CIELAB": {"L*": 71, "a*": 0, "b*": -1, "C*": 1}, "sunlight_absorbed_by_an_opaque_piece_percent": 47, "daylight_through_a_10_nm_film_percent": 34, "width_of_hyperbolic_range_eV": 0.0, "absorption_of_a_small_sphere_in_water_um2_per_um3": {"400 to 700 nm": 16, "700 to 1350 nm": 7.8}, "mean_interband_ε2_from_800_to_2500_nm": 23}, "ground_state": {"method": "r²SCAN", "program": "dft", "energy_above_hull_meV_per_atom": 42, "magnetic_order": "none"}, "notes_on_the_results": {"notes": ["The free electrons' plasma energy is 4.26 eV (2.9 across c and 6.1 along c). The plasmon is given for light polarised along c, where the crystal conducts best. That polarisation's ε₁ first rises through zero at 2.15 eV, but with an ε₂ of 11 that is too damped to count as a plasmon. The lowest zero that is sharp, or has little loss, is the plasmon at 16.02 eV.", "Up to 8 eV, the mean ε₂ of the transitions between bands has a local peak of 8.1 at 7.0 eV. For light polarised along c, the ε₂ of the transitions between bands is already over 1 at 0.3 eV, the lowest energy that is looked at, so no onset is given. A clear window, in which it stays under 1 just above the plasmon, is looked for only where the plasmon lies under 5 eV.", "At 633 nm, by axis, ε is 5.2 + 13i across c and −2.4 + 10i along c. Depending on the polarisation, it reflects 41% across c and 48% along c, a contrast of 6 points by the unrounded values.", "The absorption of a small sphere of it in water has no strong, clear peak between 0.5 and 5 eV, but rises to 54 μm² per μm³ by 5 eV. The sphere's plasmon needs ε₁ near −3.5 and a small ε₂.", "From 4.61 eV to 6.87 eV, ε₁ is negative for one polarisation and positive for another, and that is the widest of several such stretches. But to count as hyperbolic it has to be larger in size than ε₂ in both, and no such range is 0.05 eV wide. Within that stretch it comes nearest at 5.30 eV, where ε is −2.1 + 9.7i across c and 1.7 + 7.8i along c."]}, "run_times": {"this_property": ["r²SCAN single point with independent-particle optics (10 atoms, 288 k-points, 144-point k-mesh for the optics, 135 bands, k·p interpolation between the k-points): 2.0 min on 4 vCPUs (Intel Xeon)."]}}